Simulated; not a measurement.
{"formula": "Co2PdPt6", "space_group": "C2/m", "property": "electric field gradients and quadrupole couplings", "method": {"name": "r²SCAN", "program": "our DFT code", "known_error": "These runs use our DFT code's usual PAW data, as the ground state did."}, "notes": ["The gradients are for atoms at rest. Vzz is the tensor's principal value of largest size. A coupling is the size of eQVzz/h, for the isotope's tabulated quadrupole moment Q (Stone, IAEA, INDC(NDS)-0833, 2021). A site's number counts its element's sites in the structure's order.", "Spin–orbit coupling is left out, which can move the gradients at and beside Pt. In our tests it moved some heavy elements' by next to nothing, and Bi's in Bi₂Se₃ by over half.", "The gradients are those of the magnetic state, whose order, uneven filling of the orbitals or slight distortion can give a site a gradient or an asymmetry that the structure's symmetry forbids. Where it makes a site's atoms differ, the largest is given. An NQR line leaves out the hyperfine field of that order, which would split it.", "The remaining notes are on the crystal's structure and ground state.", "r²SCAN puts the magnetic metals Cr, Fe and Co too low in energy beside many of their compounds, so one that has been made can seem unstable, most of all where that element is among its competing phases.", "r²SCAN can give a metal moments that are too large, or that the real one lacks, and can choose the wrong order."], "caution": "Some of these results are doubtful; see the notes after them.", "values": {"sites": {"Co": {"Vzz_1e21_V_per_m2": -1.81, "asymmetry": 0.37, "isotope": "59Co", "quadrupole_coupling_size_MHz": 18.4, "highest_NQR_line_MHz": 3.89}, "Pd": {"Vzz_1e21_V_per_m2": -3.0, "asymmetry": 0.58, "isotope": "105Pd", "quadrupole_coupling_size_MHz": 47.9, "highest_NQR_line_MHz": 13.6}, "Pt1": {"Vzz_1e21_V_per_m2": 2.07, "asymmetry": 0.98}, "Pt2": {"Vzz_1e21_V_per_m2": -3.67, "asymmetry": 0.44, "Vzz_axis": "at 48° to its shortest bond (to Pt)"}, "Pt3": {"Vzz_1e21_V_per_m2": 1.61, "asymmetry": 0.43, "Vzz_axis": "at 50° to its shortest bond (to Co)"}}}, "structure": {"cell": {"a": 8.659, "b": 3.874, "c": 8.214, "beta": 108.58}, "sites": [["Co", "4i", 0.332, 0, 0.778], ["Pd", "2a", 0, 0, 0], ["Pt", "4i", 0.0034, 0, 0.6716], ["Pt", "4i", 0.3297, 0, 0.4444], ["Pt", "4i", 0.3329, 0, 0.1083]], "relaxed_in": "r²SCAN", "starting_structure": "a calculated one from the Alexandria database"}, "ground_state": {"method": "r²SCAN", "program": "our DFT code", "energy_above_hull_meV_per_atom": 39, "magnetic_order": "ferromagnetic"}, "notes_on_the_results": {"notes": ["By Löwdin's projections in our DFT code, Pt1's d orbitals hold 8.99 electrons, and dxy + dx²−y² − (dxz + dyz)/2 − dz² is −0.01, with z along the axis of Vzz; Pt2's d orbitals hold 8.98 electrons, and dxy + dx²−y² − (dxz + dyz)/2 − dz² is −0.02, with z along the axis of Vzz; Pt3's d orbitals hold 9.00 electrons, and dxy + dx²−y² − (dxz + dyz)/2 − dz² is −0.11, with z along the axis of Vzz. These counts move charge from anions to cations, so they compare only between sites with like neighbours, and to about 0.03 electron. A positive imbalance makes Vzz more positive, but uneven p orbitals, which aren't counted, often outweigh it.", "The gradient at Pd, Pt1, Pt2 and Pt3 is what is left of large parts that cancel. In our repeats of gradients over 0.3 × 10²¹ V/m² that passed our other checks, our DFT code's and VASP's sizes differed by over a quarter at 3 of 36 sites of Pd.", "At Co and Pd, a coarser mesh of k-points may change the gradient by up to a quarter, or by 0.04 × 10²¹ V/m² where it is small.", "We haven't compared a gradient at Pt1, Pt2 and Pt3 with measurement, so the known error doesn't cover it.", "Where the asymmetry is near 1, Vzz's sign and axis say little."]}, "run_times": {"this_property": ["Our DFT code, r²SCAN single point with electric field gradients (9 atoms, 3,388 k-points, spin-polarised): 5.0 min on 16 vCPUs (Intel Xeon).", "Our DFT code, r²SCAN single point with electric field gradients on a coarser k-mesh as a check (9 atoms, 1,512 k-points, spin-polarised): 2.5 min on 16 vCPUs (Intel Xeon).", "Our DFT code, r²SCAN single point (9 atoms, 675 k-points, spin-polarised): 75 s on 16 vCPUs (AMD EPYC).", "Together these used 2.3 vCPU-hours."]}}